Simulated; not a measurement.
{"formula": "K2NaPO4", "space_group": "I-4", "property": "refractive index and optical absorption", "method": {"name": "r²SCAN by independent particles, moved to HSE06's gap, without excitons, local fields, phonons or spin–orbit coupling", "program": "dft", "known_error": "In our tests on 54 crystals with direct gaps over 1.2 eV, it missed the refractive index measured below the gap by 3% on average, while Abbe numbers were about a quarter too high, and absorption near the edge was often only half the measured."}, "notes": ["The remaining notes are on the crystal's structure and ground state.", "The gap in r²SCAN is typically 20 to 30% too narrow, by our tests."], "values": {"refractive_index_at_long_wavelengths": 1.53, "electronic_permittivity": 2.33, "refractive_index_at_589_nm": 1.54, "birefringence_at_long_wavelengths": 0.001, "birefringence_at_589_nm": 0.001, "abbe_number": 70, "onset_of_direct_absorption_at_1_per_μm_eV": 7.18, "onset_above_band_gap_eV": 1.26, "onset_of_direct_absorption_at_10_per_μm_eV": 7.67, "direct_absorption_at_589_nm_per_μm": 0, "efficiency_of_an_ideal_solar_cell_0.5_μm_thick_by_direct_absorption_percent": 0.0}, "structure": {"cell": {"a": 5.919, "c": 7.05}, "sites": [["K", "2a", 0, 0, 0], ["K", "2c", 0, 0.5, 0.25], ["Na", "2b", 0, 0, 0.5], ["P", "2d", 0, 0.5, 0.75], ["O", "8g", 0.1238, 0.3232, 0.6252]], "relaxed_in": "r²SCAN", "starting_structure": "a calculated one from the Alexandria database"}, "ground_state": {"method": "r²SCAN", "program": "dft", "energy_above_hull_meV_per_atom": 31, "magnetic_order": "none"}, "notes_on_the_results": {"notes": ["Every transition is moved up by 1.04 eV, which makes the least direct gap 6.03 eV, as in HSE06. The band gap in HSE06 is 5.92 eV, and without phonons nothing is absorbed between the two.", "The transition across r²SCAN's least direct gap, at Γ, is weak: its Kane energy 2|p|²/m is 0.01 eV, as a mean over polarisations (0.02 across c and 0.00 along c). That is summed over the 2 transitions within about 0.03 eV of the lowest. The first transition at that point whose mean Kane energy is 1 eV or more lies 1.18 eV higher.", "Direct absorption that is under 1 per μm, but can still matter in a thick piece, begins at the least direct gap of 6.03 eV.", "Some polarisation reaches 1 per μm at 6.98 eV, and at 7.28 eV all of them do, a spread of 0.30 eV. By axis, it is first reached at 7.28 eV across c and 6.98 eV along c.", "Up to 13 eV, the mean ε₂, smoothed by 0.1 eV, has peaks of 2.0 at 9.5 eV, 2.1 at 10.0 eV and 2.2 at 11.7 eV.", "The onsets share the error of HSE06's gap. In our tests on crystals other than halides to which it gave 4 to 6 eV, HSE06 missed 14 measured band gaps by 0.4 eV on average, nearly always too narrow, and 28 edges of absorption by as much, either way."]}, "run_times": {"this_property": ["HSE06 single point with band energies (8 atoms, 4×4×4 k-mesh, bands at 1 k-point): 7 s on 16 vCPUs (Intel Xeon).", "r²SCAN single point with independent-particle optics (8 atoms, 5×5×5 k-mesh, 55 bands, k·p interpolation between the k-points): 12 s on 4 vCPUs (AMD EPYC).", "r²SCAN single point with independent-particle optics (8 atoms, 5×5×5 k-mesh, 1 k-point for the optics, 17 empty bands): 11 s on 4 vCPUs (Intel Xeon).", "Together these used 3.4 vCPU-minutes."]}}